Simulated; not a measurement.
{"material": "amorphous B₇₈H₁₂Si₁₀ at 2.146 g/cm³", "nominal_atomic_percent": {"B": 78.0, "H": 12.0, "Si": 10.0}, "how_its_cells_were_made": "Learned potentials (NEPs) cooled 6 melts of about 109 atoms (starting temperature 2100 to 2300 K) at 4.7 to 21 K/ps, at the stated density. Of several coolings of each, the amorphous one of lowest energy was annealed by the learned potential PET-MAD. The amorphous ones were 6 from NEP89. VASP, in r²SCAN+rVV10 without spin, then relaxed each glass's atoms at 0 K. Springs hindered gas molecules from forming while it was hot. The density is an input. So fast a quench leaves far more dangling bonds than a real film has, and the composition may really crystallise or unmix.", "cell": "Number 6 of 6. One cell's values scatter about the glass's.", "atoms_in_the_cell": {"B": 85, "H": 13, "Si": 11}, "structure": {"method": "A learned potential's quench, last relaxed in r²SCAN+rVV10 by our DFT code.", "cubic_cell_side_angstrom": 9.865, "positions_angstrom": {"B": [[4.11, 0.25, 4.5], [0.82, 6.39, 0.38], [8.39, 6.38, 2.94], [5.15, 0.24, 1.96], [2.61, 8.92, 5.24], [0.56, 2.79, 8.29], [2.6, 0.08, 0.93], [2.9, 1.42, 6.98], [1.98, 1.62, 0.95], [2.49, 7.1, 7.93], [0.22, 2.22, 3.54], [2.35, 7.03, 9.71], [1.3, 1.9, 6.55], [5.36, 9.74, 5.64], [0.37, 9.14, 2.98], [2.14, 8.72, 2.34], [8.26, 4.57, 5.16], [7.7, 3.51, 8.63], [7.07, 5.65, 5.14], [9.63, 3.74, 4.28], [8.58, 0.73, 7.36], [8.81, 2.08, 8.69], [3.89, 1.26, 1.32], [1.83, 4.92, 6.8], [2.6, 4.17, 9.14], [7.3, 7.1, 4.12], [3.63, 1.87, 4.14], [1.09, 6.44, 6.99], [8.22, 2.7, 0.38], [8.62, 6.24, 4.79], [1.6, 6.21, 4.95], [3.45, 7.78, 6.67], [1.44, 2.43, 2.41], [9.84, 0.74, 6.2], [3.62, 3.48, 5.03], [4.9, 8.41, 1.51], [4.26, 9.63, 0.49], [9.18, 3.96, 1.31], [3.41, 5.77, 9.09], [7.46, 3.63, 1.69], [6.5, 4.93, 0.98], [1.69, 1.44, 8.26], [0.37, 3.74, 2.64], [1.8, 9.73, 3.77], [3.63, 7.64, 2.47], [4.89, 8.91, 3.25], [7.64, 6.01, 0.11], [0.14, 7.05, 5.59], [8.37, 5.14, 8.64], [7.67, 2.33, 7.32], [1.15, 4.81, 3.92], [5.23, 7.15, 6.84], [3.32, 4.5, 7.7], [2.33, 5.3, 0.53], [3.1, 8.28, 0.87], [8.81, 3.36, 6.07], [6.67, 4.85, 9.07], [2.95, 7.22, 4.96], [1.97, 1.52, 3.83], [8.11, 5.3, 1.66], [9.35, 3.81, 9.33], [4.06, 2.97, 6.74], [0.63, 3.56, 6.63], [6.27, 8.38, 6.16], [1.89, 2.7, 9.48], [8.88, 1.02, 0.22], [4.11, 3.43, 3.39], [3.63, 4.8, 6.08], [0.05, 2.25, 5.32], [3.13, 2.26, 2.54], [3.39, 2.76, 8.41], [8.38, 1.65, 5.87], [9.31, 5.37, 0.28], [6.08, 8.34, 4.36], [5.87, 6.79, 5.23], [0.94, 7.34, 8.62], [3.23, 8.67, 3.74], [0.21, 6.26, 3.95], [4.83, 8.84, 7.06], [2.5, 2.32, 5.42], [6.55, 3.36, 0.16], [0.13, 0.93, 8.55], [4.21, 6.38, 5.63], [1.98, 4.19, 5.28], [3.62, 9.8, 6.3]], "H": [[3.72, 6.46, 2.61], [6.0, 0.94, 5.8], [7.53, 9.1, 1.85], [8.05, 0.17, 0.19], [5.76, 7.68, 1.16], [0.68, 8.51, 8.55], [7.65, 1.31, 4.99], [6.25, 0.7, 1.86], [5.21, 3.72, 3.05], [7.18, 3.05, 2.69], [6.8, 9.08, 8.82], [5.51, 5.36, 1.47], [7.46, 7.18, 0.01]], "Si": [[9.03, 6.72, 7.55], [5.73, 1.93, 7.26], [9.86, 0.97, 1.94], [8.25, 8.45, 2.93], [5.19, 5.84, 8.3], [0.41, 7.23, 2.18], [2.47, 4.37, 2.39], [4.84, 2.3, 9.77], [0.5, 9.0, 5.22], [5.32, 9.77, 8.68], [7.77, 8.77, 7.39]]}}, "density": {"method": "It's an input.", "g_per_cm3": 2.15}, "pressure": {"method": "The static pressure at that density, in r²SCAN+rVV10 by our DFT code.", "known_error": "It was within 1.5 GPa of VASP's in 19 films. It depends on the quench, and isn't a prediction of a deposited film's stress.", "gpa": -0.2}, "thermal_conductivity": {"method": "Calculated by the harmonic theory of Allen and Feldman, in r²SCAN+rVV10 without spin, by our plane-wave PAW DFT code. That relaxed the cell's atoms again at its volume, to 0.003 eV/Å, and found its force constants by perturbation theory, at 500 eV and the k-point (¼, ¼, ¼). They were interpolated to 4×4×4 wavevectors. The long-ranged forces of the Born charges are left out in this cell, where the filled and empty levels at that k-point, which may be a defect's, lie within 0.5 eV, and the levels there are smeared by 0.05 eV. A mode's diffusivity sums its couplings to the others by the heat flux, and we gave that sum's delta function a Gaussian's standard deviation of 1.9 meV, which is four spacings of the lower half of the modes. The modes have Bose–Einstein statistics, and the structure is frozen at every temperature. Anharmonicity, the long free paths of sound waves, any electrons' heat and a film's interfaces are left out.", "known_error": "It failed its check, and can read far too low. For 17 films of silicon nitride, silicon and carbon at room temperature, it gave a median 0.7 of the measured value, and 0.4 to 1.0 for eight in ten. It told them apart no better than one constant does. Hydrogenated silicon came out at a third of the measured value, and a bulk diamond-like carbon at under a tenth. Three carbon films read 0.8 to 1.5 at room temperature, and 0.4 to 0.9 at 100 K.", "cautions": ["Some of these results are doubtful; see the notes after them."], "at_300_k_w_per_m_k": 0.993, "along_x_y_and_z_at_300_k_w_per_m_k": [0.905, 1.02, 1.05], "by_temperature_w_per_m_k": {"100 K": 0.382, "150 K": 0.6, "200 K": 0.769, "250 K": 0.897, "300 K": 0.993, "400 K": 1.12, "500 K": 1.19, "600 K": 1.24}, "notes_on_the_results": {"cautions": ["In this cell, halving or doubling the Gaussian changes the value at 100 K by 17%."]}}, "run_times": ["r²SCAN+rVV10 relaxation, perturbation theory and Allen–Feldman sums in our DFT code (109 atoms): 312 s on 16 vCPUs (AMD EPYC)."]}